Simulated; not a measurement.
{"formula": "Ca2RhCuN", "space_group": "P4/mmm", "property": "optical response and colour of a metal", "method": {"name": "r²SCAN", "program": "dft", "known_error": "In our tests on 21 metals, its reflectance near 633 nm missed the measured one by 4 percentage points in the median, but by 19 to 28 in copper, TiN and AuAl₂, and in an earlier test by 38 in VN."}, "notes": ["The spectrum is that of independent particles, without local fields or spin–orbit coupling. The free electrons' damping isn't calculated, but taken as 0.1 eV. The transitions between bands are smeared by 0.1 eV, and their lifetimes, which would smooth peaks and dips, are left out.", "A reflectance is a flat surface's at normal incidence, and the colour is that of its mirror reflection in daylight. They and ε are means over polarisations. The film is free-standing and has that mean ε, and the sunlight is AM1.5G. The sphere is far smaller than the wavelength, and a value for a range is a mean over photon energy.", "r²SCAN puts the filled d bands of Cu too high, so any transitions from them begin too low, in a true metal by some tenths of an eV.", "The lowest plasmon is taken as the first energy at which ε₁ rises through zero with an ε₂ under 2, or under 5 if that zero is sharp. The strongest peak of energy loss can lie far higher. Over 8 eV ε₁ often grazes zero, so the plasmon can be many eV wide, and another zero could have counted. Its energy hasn't been tested against measurement."], "structure": {"cell": {"a": 4.951, "c": 3.773}, "sites": [["Ca", "2e", 0, 0.5, 0.5], ["Rh", "1a", 0, 0, 0], ["Cu", "1c", 0.5, 0.5, 0], ["N", "1b", 0, 0, 0.5]], "relaxed_in": "r²SCAN", "starting_structure": "a calculated one from the Alexandria database"}, "values": {"unscreened_plasma_energy_of_free_electrons_eV": 4.64, "least_unscreened_plasma_energy_over_polarisations_eV": 2.67, "polarisation_of_plasmon_and_onset": "along c", "lowest_plasmon_eV": 11.16, "interband_onset_eV": null, "reflectance_percent": {"450 nm": 55, "550 nm": 58, "633 nm": 60, "650 nm": 60}, "permittivity_at_633_nm": {"ε1": -3.6, "ε2": 14}, "interband_ε2": {"0.5 eV": 8.7, "0.75 eV": 8.1, "1 eV": 20, "1.25 eV": 25, "1.5 eV": 17, "2 eV": 13, "3 eV": 6.0, "5 eV": 3.0}, "plasmonic_quality_−ε1/ε2_at_633_nm": 0.26, "colour_CIELAB": {"L*": 81, "a*": -1, "b*": 4, "C*": 4}, "sunlight_absorbed_by_an_opaque_piece_percent": 41, "daylight_through_a_10_nm_film_percent": 33, "width_of_hyperbolic_range_eV": 0.25, "absorption_of_a_small_sphere_in_water_um2_per_um3": {"400 to 700 nm": 29, "700 to 1350 nm": 4.7}, "mean_interband_ε2_from_800_to_2500_nm": 16}, "ground_state": {"method": "r²SCAN", "program": "dft", "energy_above_hull_meV_per_atom": 127, "magnetic_order": "none"}, "notes_on_the_results": {"notes": ["The free electrons' plasma energy is 4.64 eV (2.7 across c and 7.1 along c). The plasmon is given for light polarised along c, where the crystal conducts best. That polarisation's ε₁ first rises through zero at 4.96 eV, but with an ε₂ of 3.8 that is too damped to count as a plasmon. With such a loss a zero counts only if its width is under a fifth of its energy, and this one's width is 3.37 eV. The lowest zero that is sharp, or has little loss, is the plasmon at 11.16 eV.", "Up to 8 eV, the mean ε₂ of the transitions between bands has local peaks of 25 at 1.2 eV and 4.2 at 6.1 eV. For light polarised along c, the ε₂ of the transitions between bands is already over 1 at 0.3 eV, the lowest energy that is looked at, so no onset is given. A clear window, in which it stays under 1 just above the plasmon, is looked for only where the plasmon lies under 5 eV.", "At 633 nm, by axis, ε is 1.1 + 17i across c and −13 + 6.9i along c. Depending on the polarisation, it reflects 50% across c and 79% along c, a contrast of 28 points by the unrounded values.", "Between 0.5 and 5 eV, a small sphere of it in water absorbs with its most prominent peak at 4.56 eV, where its cross-section for each volume is 82 μm² per μm³ and ε is −0.58 + 3.1i for the polarisation that absorbs most. The sphere's plasmon needs ε₁ near −3.5 and a small ε₂.", "From 0.76 eV to 1.01 eV the crystal is hyperbolic: ε₁ is negative for one polarisation and positive for another, and in both larger in size than ε₂. The loss matters least at 0.87 eV, where ε is 16 + 12i across c and −46 + 25i along c. Its lower end is set by the positive ε₁, and just beyond it ε is 9.3 + 9.3i across c. Its upper end is set by the positive ε₁, and just beyond it ε is 19 + 19i across c."]}, "run_times": {"this_property": ["r²SCAN single point with independent-particle optics (5 atoms, 576 k-points, 288-point k-mesh for the optics, 76 bands, k·p interpolation between the k-points): 42 s on 4 vCPUs (Intel Xeon)."]}}